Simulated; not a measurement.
{"formula": "Tb3Ga5O12", "space_group": "Ia-3d", "property": "orbital make-up of the electronic states", "method": {"name": "r²SCAN, with Löwdin's projections of the states", "program": "our DFT code", "known_error": "In our tests on 61 crystals, our DFT code and VASP agreed within 0.05 eV on a centre and 1 point on a share nine times in ten, but another choice of orbitals often changes a share by 10 to 60% of itself, and typically moves a centre by 0.1 eV, or by 0.3 for an early metal's d and 0.7 for a metal's p."}, "notes": ["Our DFT code projects the states on free atoms' orbitals, made orthogonal by Löwdin's method, and our own script averages over energy, so counts and shares are approximate.", "A shell's centre is the mean energy of the middle 80% of its filled states, over all its element's atoms, and its marks are the means around their 10% and 90% points. Its count includes its share of the bonds, so a formally empty shell has one too.", "What a shell has below the lowest energy that is counted, as in the 2s bands of N, O and F, is left out, so its count can be short.", "Energies are from the valence-band top, and states are counted down to −12 eV, or −17 for Ga 4s. A shell may have gaps between its marks, so its centre is a mean and needn't be a level. Weight in a distant band can pull a mark far out, and the centre too.", "The shares of the highest filled and the lowest empty state are means over any states that are degenerate with them. Those within 0.3 eV can differ, since a flatter band nearby can outweigh that state.", "The d shell of Tb is wide enough to take in part of the neighbours' states, so its weight in the filled states can be too high.", "The remaining notes are on the crystal's structure and ground state.", "Tb is calculated as trivalent, with its 4f electrons held in the core, so their moment and levels are left out. Its PAW file is pslibrary's, regenerated with an added f projector that was set by agreement with VASP.", "Tb's filled 4f level can really lie above the anions' bands, and narrow the gap greatly.", "The gap in r²SCAN is usually too narrow, unless a real 4f level lies inside it."], "caution": "Some of these results are doubtful; see the notes after them.", "values": {"filled_shells": {"Tb 5d": {"electrons_per_atom": 1.1, "centre_eV": -2.34, "lower_mark_eV": -4.9, "upper_mark_eV": -0.7}, "Ga 4s": {"electrons_per_atom": 0.5, "centre_eV": -5.14, "lower_mark_eV": -7.9, "upper_mark_eV": -2.9}, "Ga 4p": {"electrons_per_atom": 0.8, "centre_eV": -2.97, "lower_mark_eV": -4.7, "upper_mark_eV": -1.3}, "O 2p": {"electrons_per_atom": 4.9, "centre_eV": -1.75, "lower_mark_eV": -4.4, "upper_mark_eV": -0.3}}, "shares_within_0.3_eV_of_the_valence_band_top_percent": {"O 2p": 95, "Tb 5d": 1, "the rest": 3}, "shares_within_0.3_eV_of_the_conduction_band_bottom_percent": {"Ga 4s": 38, "Tb 5d": 7, "O 2p": 6, "Ga 4p": 1, "the rest": 48}, "shares_of_the_highest_filled_state_percent": {"O 2p": 97, "Tb 5d": 1, "the rest": 3}, "shares_of_the_lowest_empty_state_percent": {"Ga 4s": 38, "Tb 5d": 6, "O 2p": 3, "the rest": 52}}, "structure": {"cell": {"a": 12.304}, "sites": [["Tb", "24c", 0.125, 0, 0.25], ["Ga", "16a", 0, 0, 0], ["Ga", "24d", 0.375, 0, 0.25], ["O", "96h", 0.028, 0.0551, 0.6497]], "relaxed_in": "r²SCAN", "starting_structure": "a calculated one from the Materials Project"}, "ground_state": {"method": "r²SCAN", "program": "our DFT code", "energy_above_hull_meV_per_atom": 0, "magnetic_order_without_4f_moments": "none"}, "notes_on_the_results": {"notes": ["The rest of the states lies in shells that aren't named, such as most elements' outer s, or in no orbital, as between the atoms. At the conduction-band bottom it is so large that the named shells are a poor description. Most metals' empty p shells aren't projected on, so their neighbours' counts and shares take in part of that weight."]}, "run_times": {"this_property": ["Our DFT code, r²SCAN single point with density of states (80 atoms, 3×3×3 k-mesh, 7×7×7 k-mesh for the density of states): 4.2 min on 16 vCPUs (Intel Xeon)."]}}